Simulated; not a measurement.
{"material": "amorphous SiO₂/largely crystalline HfO₂ with an oxide layer of 75% Sc and 25% Y", "family": "dipole layers between amorphous silica and largely crystalline hafnia", "design": {"dopant": "Y", "codopant": "Sc", "share": 75}, "added_cations_1e14_per_cm2": {"Sc": 5.44, "Y": 1.81}, "method": "Learned potentials made this structure. NEP89 quenched the two films, and PET-MAD relaxed them, and then, with every mass set to 25 u, melted the middle of the stack at 5000 K, held it at 3200 K for 4.5 ps, cooled it to 1400 K in 9 ps and then to 100 K, and relaxed it. r²SCAN at 500 eV (PAW, Γ point, dipole correction) then relaxed it for up to 12 steps, towards 0.12 eV/Å. Atoms tagged 0 stayed where the potentials put them, and those tagged 2 moved as one body. The undoped stacks' and crystalline oxides' values were calculated beforehand in the DFT code, with the same PAW files. A threshold shift is the vacuum step of a blank, which is the same stack with a layer of HfO₂, less this stack's.", "check_against_measurements": "This method missed its check: for six elements, differences between mean shifts were 0.32 V off, where 0.25 was allowed and predicting no change gives 0.44. That supports a large change's direction, and not its size. The other quantities are unchecked. Measured with Sc alone, in other stacks: −0.05 V for a whole film of its oxide, with fixed charge taken out (Adachi et al., ECS Transactions 11(4), 157, 2007). Measured with Y alone, in other stacks: −0.14 V for 0.1 nm of its oxide, and −0.22 V for 0.7 nm (Zheng et al., IEEE Transactions on Electron Devices, 2022).", "limits": "There is no silicon channel, gate metal or fixed charge, and the layer was put at the interface by hand. The potentials have no explicit long-range electrostatics. PET-MAD's energies favour large dipoles more than r²SCAN's do, so it probably exaggerates differences between layers. The slab's free faces can set its gap. The melt's height is fixed by an assumed volume for each oxide, which the added thickness mostly repeats.", "note": "This is one small glass. Its step scatters from glass to glass by 0.6 to 1.2 V, depending on the layer, so only the mean of many is a prediction. A state's shares are as the DFT code divides it among the atoms, and another division would give other shares.", "zero_of_the_shifts": "The blank only adds HfO₂ to HfO₂, which should shift nothing, yet its vacuum step lies 0.26 ± 0.05 V from that of the stack with no layer, for an unknown cause. So the zero of these shifts is unsure by about that much, and those from the blank were mostly more negative than the measured ones. This layer's mean shift is negative from the blank and positive from the stack with no layer, so the calculation doesn't show which way it moves a threshold.", "threshold_shift_of_all_cells_V": {"mean": -0.136, "standard_error": 0.066, "cells": 128, "mean_from_the_stack_with_no_layer": 0.129}, "r2SCAN": {"vacuum_step_hafnia_less_silica_eV": -2.758, "slab_gap_eV": 3.554, "highest_filled_state_shares": {"O": 0.96, "Si": 0.03, "Hf": 0.0, "Sc": 0.01, "Y": 0.0}, "lowest_empty_state_shares": {"O": 0.39, "Si": 0.0, "Hf": 0.59, "Sc": 0.01, "Y": 0.0}, "threshold_shift_V": 1.063, "largest_force_left_eV_per_angstrom": 0.117, "dopants": {"Sc": {"effective_coordination_number": 4.39, "oxygen_bond_angstrom": 2.034, "share_of_its_oxygens_on_Si": 0.58, "share_of_its_oxygens_on_Hf": 0.46}, "Y": {"effective_coordination_number": 5.43, "oxygen_bond_angstrom": 2.345, "share_of_its_oxygens_on_Si": 0.36, "share_of_its_oxygens_on_Hf": 0.64}}, "Si_O_Si_bridges": 38, "oxygens_on_one_Si": 20, "O_O_bonds": 0}, "structure_from_the_learned_potentials": {"cell_angstrom": [10.5, 10.5, 29.0], "elements": "O O O O O Si Si O O O O O O O Si O O Si O O O Si Si Si Si O O Si O O O Si O Si O O O O O O O Si O O O Si O Si O O Si Si O O Si O Si O O Si Si O O O Si O Si O O Si O Si O O O O Hf Hf O Hf Hf O O O O O O O O Hf O O Hf Hf O Hf O Hf Hf O O O Hf O Hf Hf O Hf O Hf O O O O Hf O Hf Hf O Hf O Hf O Hf O O O O O O O O O O O O O O O Hf Hf Hf O O Sc O O Sc O Sc O O Sc Sc O O Sc O O O O Y Y O", "tags": "00010000110000011110000101110100111110010010011010111110110100111001111021121221221111122221212221111121122211212212122211121112221211222121211211111111111111111111", "positions_angstrom": [[8.595, 2.858, 5.271], [7.49, 2.323, 7.582], [4.572, 2.184, 7.866], [8.355, 5.98, 10.731], [8.938, 7.068, 8.523], [7.246, 3.088, 6.172], [4.482, 1.883, 6.277], [7.182, 4.684, 6.455], [8.532, 4.1, 12.409], [4.483, 0.335, 9.685], [0.291, 10.341, 7.936], [3.583, 8.041, 5.82], [9.866, 8.601, 6.23], [5.073, 6.066, 6.384], [10.054, 2.414, 5.874], [0.914, 6.542, 16.37], [0.485, 5.438, 12.761], [4.161, 1.909, 9.41], [2.657, 2.114, 9.956], [5.875, 2.416, 5.593], [7.478, 7.368, 6.421], [3.532, 6.531, 6.424], [8.811, 2.454, 8.504], [5.454, 8.267, 11.234], [6.568, 6.095, 6.958], [8.808, 3.76, 9.393], [2.096, 9.893, 10.438], [3.641, 3.589, 17.057], [2.935, 6.519, 7.944], [3.626, 4.967, 9.875], [10.207, 0.818, 5.536], [3.209, 9.513, 6.407], [3.822, 3.924, 12.322], [0.783, 9.295, 11.247], [0.601, 10.395, 12.44], [4.26, 0.935, 13.526], [9.001, 1.128, 9.438], [2.65, 5.409, 5.61], [6.499, 6.269, 8.579], [5.148, 2.828, 10.285], [4.184, 0.282, 6.032], [2.167, 3.931, 6.151], [1.008, 5.582, 9.667], [8.343, 9.506, 8.048], [10.048, 2.59, 7.484], [7.651, 6.856, 9.554], [6.051, 4.919, 11.297], [9.527, 10.202, 8.946], [6.849, 7.961, 10.464], [0.786, 3.398, 5.447], [4.609, 4.216, 10.942], [6.473, 9.716, 19.114], [10.014, 9.337, 10.234], [4.269, 8.364, 10.148], [0.966, 6.919, 13.111], [2.064, 4.099, 7.785], [3.463, 9.608, 9.545], [2.612, 10.047, 19.143], [1.741, 9.798, 5.812], [7.492, 5.225, 11.952], [8.673, 8.107, 7.254], [3.147, 9.31, 8.009], [1.101, 7.813, 11.755], [2.499, 6.868, 13.803], [4.078, 7.266, 13.621], [3.262, 2.797, 5.746], [2.335, 5.307, 8.856], [5.65, 9.544, 12.212], [4.022, 8.846, 14.138], [5.082, 10.081, 13.656], [4.8, 6.513, 14.855], [0.245, 10.005, 6.346], [3.993, 2.7, 23.662], [5.2, 2.659, 19.986], [1.582, 2.17, 13.56], [1.551, 2.699, 23.722], [9.311, 1.086, 19.624], [2.7, 4.448, 23.297], [9.2, 7.948, 21.708], [8.682, 3.724, 16.177], [0.112, 6.198, 22.198], [9.241, 9.703, 23.658], [7.817, 2.454, 19.473], [1.938, 7.789, 18.268], [4.897, 4.386, 17.866], [7.614, 1.968, 16.69], [7.803, 6.179, 19.671], [9.24, 2.702, 23.661], [6.799, 2.7, 23.715], [2.699, 0.948, 23.296], [6.48, 0.951, 21.897], [3.57, 3.684, 15.51], [7.946, 4.45, 23.289], [3.676, 4.447, 19.694], [1.551, 9.696, 23.721], [0.114, 2.7, 22.192], [9.203, 0.956, 21.704], [6.788, 5.929, 14.922], [3.623, 1.232, 19.597], [7.869, 9.991, 19.906], [2.495, 6.042, 19.82], [10.384, 9.637, 20.039], [2.7, 7.947, 23.298], [5.109, 9.639, 20.01], [0.999, 5.855, 18.283], [5.362, 6.2, 22.188], [6.476, 4.451, 21.898], [7.947, 7.949, 23.29], [4.785, 7.113, 12.207], [6.315, 2.638, 18.127], [3.952, 0.951, 21.71], [1.557, 9.646, 16.188], [6.8, 6.201, 23.714], [3.993, 9.703, 23.668], [8.804, 7.942, 19.638], [3.951, 7.954, 21.711], [0.866, 9.62, 18.141], [7.949, 0.951, 23.288], [1.228, 0.949, 21.906], [0.115, 9.698, 22.191], [7.409, 4.378, 17.963], [8.868, 4.383, 19.542], [2.569, 2.752, 19.974], [5.362, 2.7, 22.189], [5.038, 6.196, 19.996], [10.254, 2.788, 20.112], [7.479, 7.07, 16.387], [1.226, 4.451, 21.911], [1.553, 6.198, 23.729], [3.996, 6.2, 23.665], [9.065, 5.479, 15.207], [6.801, 9.701, 23.716], [0.056, 7.787, 14.132], [10.29, 6.172, 19.946], [9.198, 4.456, 21.706], [3.949, 4.454, 21.708], [9.241, 6.199, 23.67], [7.285, 6.35, 13.096], [1.228, 7.944, 21.909], [3.589, 7.814, 19.504], [5.362, 9.701, 22.192], [9.567, 7.408, 15.857], [9.13, 9.574, 15.577], [6.478, 7.951, 21.899], [6.286, 6.319, 18.256], [0.213, 2.963, 11.457], [6.935, 8.255, 18.602], [10.059, 4.649, 10.558], [9.835, 8.057, 17.896], [10.328, 3.609, 13.321], [6.244, 0.334, 17.981], [6.846, 4.07, 15.368], [3.5, 2.726, 13.797], [1.57, 1.637, 11.52], [10.212, 0.728, 17.888], [9.761, 2.479, 14.982], [7.471, 0.029, 16.161], [4.05, 2.09, 17.662], [9.961, 4.501, 17.823], [4.454, 7.503, 17.758], [6.249, 10.16, 14.757], [2.802, 7.784, 16.148], [0.309, 0.326, 14.694], [2.42, 4.359, 17.85]]}, "structure_after_r2SCAN": {"cell_angstrom": [10.5, 10.5, 29.0], "elements": "O O O O O Si Si O O O O O O O Si O O Si O O O Si Si Si Si O O Si O O O Si O Si O O O O O O O Si O O O Si O Si O O Si Si O O Si O Si O O Si Si O O O Si O Si O O Si O Si O O O O Hf Hf O Hf Hf O O O O O O O O Hf O O Hf Hf O Hf O Hf Hf O O O Hf O Hf Hf O Hf O Hf O O O O Hf O Hf Hf O Hf O Hf O Hf O O O O O O O O O O O O O O O Hf Hf Hf O O Sc O O Sc O Sc O O Sc Sc O O Sc O O O O Y Y O", "tags": "00010000110000011110000101110100111110010010011010111110110100111001111021121221221111122221212221111121122211212212122211121112221211222121211211111111111111111111", "positions_angstrom": [[8.595, 2.858, 5.271], [7.49, 2.323, 7.582], [4.572, 2.184, 7.866], [8.377, 5.986, 10.723], [8.938, 7.068, 8.523], [7.246, 3.088, 6.172], [4.482, 1.883, 6.277], [7.182, 4.684, 6.455], [8.546, 4.088, 12.39], [4.495, 0.333, 9.692], [0.291, 10.341, 7.936], [3.583, 8.041, 5.82], [9.866, 8.601, 6.23], [5.073, 6.066, 6.384], [10.054, 2.414, 5.874], [0.969, 6.543, 16.373], [0.527, 5.407, 12.747], [4.179, 1.903, 9.405], [2.677, 2.118, 9.949], [5.875, 2.416, 5.593], [7.478, 7.368, 6.421], [3.532, 6.531, 6.424], [8.811, 2.454, 8.504], [5.473, 8.266, 11.211], [6.568, 6.095, 6.958], [8.787, 3.765, 9.387], [2.102, 9.893, 10.438], [3.72, 3.565, 17.029], [2.935, 6.519, 7.944], [3.629, 4.962, 9.867], [10.207, 0.818, 5.536], [3.209, 9.513, 6.407], [3.871, 3.97, 12.326], [0.792, 9.266, 11.231], [0.607, 10.351, 12.437], [4.162, 0.891, 13.398], [9.008, 1.13, 9.441], [2.65, 5.409, 5.61], [6.499, 6.269, 8.579], [5.158, 2.823, 10.29], [4.184, 0.282, 6.032], [2.167, 3.931, 6.151], [1.017, 5.597, 9.673], [8.343, 9.506, 8.048], [10.048, 2.59, 7.484], [7.658, 6.852, 9.546], [6.077, 4.929, 11.263], [9.527, 10.202, 8.946], [6.87, 7.97, 10.45], [0.786, 3.398, 5.447], [4.629, 4.225, 10.92], [6.574, 9.712, 19.092], [10.017, 9.329, 10.231], [4.268, 8.363, 10.151], [1.008, 6.889, 13.085], [2.064, 4.099, 7.785], [3.474, 9.608, 9.537], [2.711, 10.043, 19.125], [1.741, 9.798, 5.812], [7.514, 5.218, 11.926], [8.673, 8.107, 7.254], [3.147, 9.31, 8.009], [1.123, 7.784, 11.732], [2.538, 6.853, 13.783], [4.121, 7.238, 13.6], [3.262, 2.797, 5.746], [2.335, 5.307, 8.856], [5.679, 9.541, 12.192], [4.064, 8.822, 14.121], [5.058, 10.091, 13.599], [4.843, 6.49, 14.839], [0.245, 10.005, 6.346], [4.099, 2.695, 23.638], [5.309, 2.662, 19.968], [1.585, 2.155, 13.499], [1.658, 2.694, 23.698], [9.412, 1.084, 19.596], [2.807, 4.444, 23.273], [9.307, 7.943, 21.684], [8.756, 3.727, 16.152], [0.219, 6.193, 22.174], [9.348, 9.699, 23.634], [7.921, 2.448, 19.436], [2.013, 7.782, 18.261], [4.979, 4.374, 17.811], [7.704, 1.964, 16.676], [7.906, 6.175, 19.652], [9.347, 2.698, 23.637], [6.906, 2.696, 23.691], [2.806, 0.944, 23.272], [6.587, 0.946, 21.873], [3.612, 3.602, 15.48], [8.053, 4.445, 23.265], [3.782, 4.44, 19.663], [1.658, 9.692, 23.697], [0.22, 2.695, 22.168], [9.31, 0.952, 21.68], [6.842, 5.914, 14.902], [3.734, 1.225, 19.578], [7.965, 9.999, 19.886], [2.595, 6.026, 19.795], [10.486, 9.629, 20.023], [2.806, 7.942, 23.274], [5.213, 9.64, 19.993], [1.092, 5.831, 18.261], [5.469, 6.196, 22.164], [6.583, 4.446, 21.874], [8.054, 7.945, 23.266], [4.831, 7.105, 12.192], [6.407, 2.637, 18.092], [4.059, 0.946, 21.686], [1.596, 9.615, 16.158], [6.907, 6.196, 23.69], [4.1, 9.698, 23.644], [8.904, 7.943, 19.619], [4.058, 7.95, 21.687], [0.958, 9.613, 18.123], [8.056, 0.946, 23.264], [1.335, 0.945, 21.882], [0.222, 9.693, 22.167], [7.49, 4.38, 17.961], [8.954, 4.374, 19.521], [2.683, 2.742, 19.964], [5.469, 2.695, 22.165], [5.14, 6.184, 19.972], [10.354, 2.78, 20.093], [7.508, 7.088, 16.361], [1.333, 4.446, 21.887], [1.66, 6.193, 23.705], [4.102, 6.196, 23.641], [9.103, 5.494, 15.219], [6.908, 9.696, 23.692], [0.1, 7.751, 14.114], [10.394, 6.181, 19.924], [9.304, 4.452, 21.682], [4.056, 4.45, 21.684], [9.348, 6.195, 23.645], [7.32, 6.337, 13.082], [1.335, 7.94, 21.885], [3.673, 7.808, 19.474], [5.468, 9.697, 22.168], [9.616, 7.427, 15.837], [9.147, 9.58, 15.534], [6.585, 7.947, 21.875], [6.386, 6.322, 18.23], [0.227, 2.941, 11.4], [7.029, 8.243, 18.609], [10.063, 4.641, 10.525], [9.899, 8.088, 17.868], [10.354, 3.573, 13.258], [6.328, 0.317, 17.952], [6.904, 4.06, 15.37], [3.502, 2.714, 13.73], [1.566, 1.588, 11.458], [10.319, 0.73, 17.872], [9.805, 2.485, 14.946], [7.49, 0.046, 16.098], [4.136, 2.076, 17.652], [10.045, 4.49, 17.812], [4.531, 7.49, 17.738], [6.194, 10.283, 14.724], [2.864, 7.775, 16.121], [0.352, 0.326, 14.652], [2.511, 4.341, 17.828]]}, "run_times": ["melt and quench of 2 cells with the learned potential PET-MAD, 64 runs (164 atoms): 3,015 to 5,520 s each on 4 vCPUs (AMD EPYC, Intel Xeon).", "r²SCAN relaxation, 128 runs (164 atoms): 101 to 997 s each on 16 vCPUs (AMD EPYC, Intel Xeon).", "HSE06 single point, 4 runs (164 atoms): 421 to 898 s each on 16 vCPUs (AMD EPYC, Intel Xeon)."]}